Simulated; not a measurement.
{"formula": "Ni2MnGe", "space_group": "P4/mmm", "property": "magnetic ground state among collinear orders", "method": {"name": "r²SCAN", "program": "dft", "known_error": "On metals of V to Ni other than oxides and halides in our tests, it told rightly whether a magnet has a net moment or is an antiferromagnet in 82 of 96, made strong magnets' net moments 14% too large on average, and gave moments to 13 of 22 that have no magnetic order. Its competing phases and elements may have used any of our builds. Put on one zero, their energies agreed within 0.13 meV per atom in nine of ten, but about one magnetic run in fifty ended in another state."}, "notes": ["The moments are spins alone, and a site's is that within a sphere whose radius is about 0.4 of its atom's shortest bond.", "Plain r²SCAN's moments in the antiferromagnetic metals that we tested were about right where the measured ones are large, but 1 to 2 μB too high where those are about 2 μB or less. Plain r²SCAN also gives moments, small or large, to many metals that have no magnetic order."], "caution": "Some of these results are doubtful; see the notes after them.", "structure": {"cell": {"a": 3.769, "c": 3.408}, "sites": [["Ni", "2e", 0, 0.5, 0.5], ["Mn", "1a", 0, 0, 0], ["Ge", "1c", 0.5, 0.5, 0]], "relaxed_in": "r²SCAN", "starting_structure": "a calculated one from the Alexandria database"}, "values": {"magnetic_order": "antiferromagnetic", "kind_of_order_is_decided_in_this_method": false, "net_moment_μB_per_formula_unit": 0.0, "site_moments_μB": {"Ni": [0.6, -0.6, 0.54, -0.54, 0.0], "Mn": [3.64, -3.64], "Ge": [0.06, -0.06, 0.0]}, "list_of_orders": [{"order": "parallel spins", "energy_meV_per_magnetic_atom": 0}, {"order": "the ground state's order (spins opposed in none of the Mn–Mn pairs at 3.45 Å and 1/4 at 3.75 Å)", "energy_meV_per_magnetic_atom": 2.1}, {"order": "spins opposed in none of the Mn–Mn pairs at 3.45 Å and half at 3.75 Å", "energy_meV_per_magnetic_atom": 7.8}, {"order": "spins opposed in all of the Mn–Mn pairs at 3.45 Å and none at 3.75 Å", "energy_meV_per_magnetic_atom": 29}]}, "ground_state": {"method": "r²SCAN", "program": "dft", "energy_above_hull_meV_per_atom": 50}, "notes_on_the_results": {"notes": ["By their coarse meshes of k-points, the list's energies can be several meV off.", "Another structure of this formula, one from the Materials Project in space group Fm-3m, lies 26 meV per atom below the crystal.", "The magnetic order is undecided, since the lowest states are too close to rank with confidence. One of them has a net moment of 4.7 μB per formula unit, and the values are for another. Spins are parallel out to 3.41 Å, and opposed in 1/4 of the Mn–Mn pairs at 3.77 Å and in 1/5 of the Ni–Ni pairs at 3.77 Å. The spins form (100) layers 1.9 to 3.8 Å apart, three up and three down.", "This is the lowest state found from eight collinear starts. The list's distances and energies, per magnetic atom, are from rougher runs with fewer k-points, on the structure relaxed from parallel spins. With the two compared states relaxed and with the full k-points, this state lies 0.4 meV per magnetic atom below parallel spins. The list leaves out further states, from +33 up. The atoms that count as magnetic here are 3/4 of the Ni and all of the Mn."]}}